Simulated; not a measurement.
{"formula": "GeBr4", "space_group": "P2_1/c", "property": "relaxed structure and formation energy", "method": {"name": "r²SCAN+rVV10", "program": "dft", "known_error": "On crystals of molecules or chains in our tests, it missed measured formation enthalpies by 0.07 eV per atom and volumes by 3% on average. Its competing phases and elements may have used any of our builds. Put on one zero, their energies agreed within 0.13 meV per atom in nine of ten, but about one magnetic run in fifty ended in another state."}, "notes": ["A learned potential took the relaxation's first steps, and DFT finished it. No distortion of lower symmetry was looked for, except any that an order of spins or orbitals brings, so the crystal may be unstable against one.", "The hull is built from a list of measured and predicted phases of these elements, in the same method. Most of those were relaxed by a learned potential and then loosely by DFT, which in a few left the potential's cell as it was.", "The cohesive energy is relative to free atoms, and not to free molecules.", "A label such as Br1 counts that element's sites, in the structure's order.", "In a crystal of molecules, the gap in r²SCAN+rVV10 was typically 35 to 45% narrower than by G₀W₀ in our tests."], "values": {"formation_energy_eV_per_atom": -0.668, "energy_above_hull_meV_per_atom": 0, "cohesive_energy_eV_per_atom": 2.67, "band_gap_eV": 3.36, "gap_is_direct": false, "least_direct_gap_eV": 3.41, "density_g_per_cm3": 3.9, "volume_Å3_per_atom": 33.41, "magnetic_order": "none", "dimensions_of_bonding": 0, "is_polar": false, "nearest_neighbours_Å": {"Ge–Br": 2.28}, "neighbours": {"Ge": "4 Br at 2.28 Å [GeBr₄ tetrahedron]", "Br1": "1 Ge at 2.28 Å", "Br2": "1 Ge at 2.28 Å", "Br3": "1 Ge at 2.28 Å", "Br4": "1 Ge at 2.28 Å"}, "lowest_mixture_of_other_formulas": [{"formula": "GeBr3", "space_group": "C2/m", "share_of_atoms": 0.8, "formation_energy_eV_per_atom": -0.631, "structure_is_by_analogy": true}, {"formula": "Br2", "share_of_atoms": 0.2}], "energy_above_that_mixture_meV_per_atom": -163}, "measured": ["Measured at 93 K: a = 10.183 Å, b = 6.779 Å, c = 10.292 Å and β = 102.53° (Zeitschrift für Kristallographie - New Crystal Structures 220, 524, 2005; COD 8102926). The relaxed volume is 3.6% smaller. In the measured cell, the relaxed fractional coordinates put every atom within 0.08 Å of its measured place.", "Measured: volume 34.68 Å³/atom (93 K, diffraction)."], "structure": {"cell": {"a": 10.042, "b": 6.699, "c": 10.157, "beta": 102.04}, "sites": [["Ge", "4e", 0.248, 0.0759, 0.364], ["Br", "4e", 0.0651, 0.072, 0.1876], ["Br", "4e", 0.1931, 0.5861, 0.0428], ["Br", "4e", 0.3089, 0.1023, 0.9216], ["Br", "4e", 0.4271, 0.5831, 0.8033]], "relaxed_in": "r²SCAN+rVV10", "before_relaxation": {"source": "a measured one from the Crystallography Open Database", "space_group": "P2_1/c", "cell": {"a": 10.183, "b": 6.779, "c": 10.292, "beta": 102.53}, "sites": [["Ge", "4e", 0.2482, 0.0741, 0.3611], ["Br", "4e", 0.0675, 0.0697, 0.1877], ["Br", "4e", 0.1959, 0.5835, 0.0372], ["Br", "4e", 0.3087, 0.1101, 0.9172], ["Br", "4e", 0.4226, 0.5827, 0.8015]]}}, "notes_on_the_results": {"notes": ["The strongest bonds, judged by their lengths, form separate GeBr₄ groups, and the shortest contact between those is Br–Br at 3.85 Å.", "The formation energy is relative to diamond Ge and solid Br₂.", "Another structure of this formula, a measured one (COD 8102925) in space group Pa-3, lies 2 meV per atom below the crystal, which counts as a tie, and has nearly the same volume.", "No moments survive from a start with parallel spins.", "The band gap is indirect, from the zone-boundary point k = (0.5, 0, 0) to Γ. The least direct gap lies at Γ. Here k is in the reciprocal axes of the conventional cell."]}, "run_times": {"relaxation_and_ground_state": ["r²SCAN+rVV10 single point (20 atoms, 18 k-points, spin-polarised): 16 s on 4 vCPUs (Intel Xeon 6975P-C).", "r²SCAN+rVV10 relaxation (20 atoms, 18 k-points, 7 steps): 61 s on 4 vCPUs (Intel Xeon Platinum 8488C).", "r²SCAN+rVV10 relaxation (20 atoms, 54 k-points, 2 steps): 10 s on 16 vCPUs (AMD EPYC).", "r²SCAN+rVV10 single point with band energies, 2 runs (20 atoms, 18 k-points): 19 s (bands at 25 k-points) and 34 s (bands at 45 k-points) on 4 vCPUs (Intel Xeon 6975P-C).", "Together these used 11 vCPU-minutes."]}}